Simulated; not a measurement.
{"formula": "CsRbGeI4", "space_group": "I4mm", "property": "spin–orbit splittings at the band edges", "method": {"name": "r²SCAN with spin–orbit coupling", "program": "dft", "known_error": "In our tests on 11 semiconductors with no atom heavier than tellurium, r²SCAN's split-off energies were typically 5% under the measured ones (in Carrier and Wei, arXiv:cond-mat/0403409), while its gaps are usually too narrow, and its spin splittings have had only one test against measurement (Sakano et al., arXiv:1205.3005)."}, "notes": ["The bands, and so the gap, were made self-consistent with spin–orbit coupling, with no atom moved.", "Coordinates of k are in the reciprocal axes of the conventional cell.", "The remaining notes are on the crystal's structure and ground state.", "With spin–orbit coupling a gap in r²SCAN+rVV10 is usually too narrow, so it needn't be nearer the real one than the gap without."], "caution": "The crystal's structure or ground state is in some doubt; see the notes after the results.", "structure": {"cell": {"a": 5.806, "c": 18.636}, "sites": [["Cs", "2a", 0, 0, 0], ["Rb", "2a", 0, 0, 0.2791], ["Ge", "2a", 0, 0, 0.6415], ["I", "2a", 0, 0, 0.4759], ["I", "2a", 0, 0, 0.8003], ["I", "4b", 0, 0.5, 0.1426]], "relaxed_in": "r²SCAN+rVV10", "starting_structure": "a calculated one from the Alexandria database"}, "values": {"r²SCAN_gap_without_the_coupling_eV": 1.02, "r²SCAN_gap_with_the_coupling_eV": 0.89, "valence_top_at": "zone-boundary point k = (0.5, 0.5, 0)", "conduction_bottom_at": "zone-boundary point k = (0.5, 0.5, 0)", "valence_spin_splitting_meV": 0, "valence_spin_splitting_coefficient_α_eV_Å": 0.18, "conduction_spin_splitting_meV": 0, "conduction_spin_splitting_coefficient_α_eV_Å": 0.11}, "ground_state": {"method": "r²SCAN+rVV10", "program": "dft", "energy_above_hull_meV_per_atom": 26, "magnetic_order": "none"}, "notes_on_the_results": {"notes": ["Without the coupling, neither edge is a threefold level that lies clear of the other bands, so no split-off energy is given.", "Spins at the valence edge: the band's two branches lie within 1 meV of each other. Near the zone-boundary point k = (0.5, 0.5, 0) they part by 2αk, with a linear coefficient α of 0.18 eV Å along [1 1 0], 0.12 along [1 −1 0], and next to nothing at right angles to both. The spins circle round the point at right angles to k, in Rashba's pattern. Their component along any one axis makes up at most 70% of their squared length, with each direction of k weighted by its splitting squared. The points that are equivalent to it, or nearly, have other axes, and over them all the share is 50%. Rashba's pattern makes up 96% of the spins' squared length, with the same weights.", "Spins at the conduction edge: the band's two branches lie within 1 meV of each other. Near the zone-boundary point k = (0.5, 0.5, 0) they part by 2αk, with a linear coefficient α of 0.11 eV Å along [1 1 0], 0.06 along [1 −1 0], and next to nothing at right angles to both. The spins turn the opposite way to k as k goes round the point, in Dresselhaus's pattern. Their component along any one axis makes up at most 78% of their squared length, with each direction of k weighted by its splitting squared. The points that are equivalent to it, or nearly, have other axes, and over them all the share is 50%. Rashba's pattern makes up 8% of the spins' squared length, with the same weights.", "The remaining notes are on the crystal's structure and ground state.", "At its size, the gap in r²SCAN+rVV10 is typically 20 to 40% too narrow, by our tests, and can be under half the real one."]}, "run_times": {"this_property": ["r²SCAN single point, 2 runs (7 atoms): 10 s (32 k-points) and 12 s (147 k-points) on 4 vCPUs (Intel Xeon).", "r²SCAN single point with band energies, 6 runs (7 atoms, 32 k-points): from 12 s (bands at 16 k-points) to 24 s (bands at 41 k-points) on 4 vCPUs (Intel Xeon), summing to 96 s.", "r²SCAN+SOC single point with band energies (7 atoms, 32 k-points, with a search for the band edges over many further k-points): 37 s on 16 vCPUs (Intel Xeon).", "Together these used 18 vCPU-minutes."]}}